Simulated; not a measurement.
{"material": "amorphous Si₈₈H₁₂ at 2.099 g/cm³", "nominal_atomic_percent": {"H": 12.0, "Si": 88.0}, "how_its_cells_were_made": "Learned potentials (NEPs) cooled 6 melts of about 109 atoms (starting temperature 2000 to 2400 K) at 4.9 to 83 K/ps, at the stated density. Of several coolings of each, the amorphous one of lowest energy was annealed by the learned potential PET-MAD. The amorphous ones were 6 from NEP89. VASP, in r²SCAN+rVV10 without spin, then relaxed each glass's atoms at 0 K. Springs hindered gas molecules from forming while it was hot. The density is an input. So fast a quench leaves far more dangling bonds than a real film has, and the composition may really crystallise or unmix.", "cell": "Number 2 of 6. One cell's values scatter about the glass's.", "atoms_in_the_cell": {"H": 12, "Si": 94}, "structure": {"method": "A learned potential's quench, last relaxed in r²SCAN+rVV10 by our DFT code.", "cubic_cell_side_angstrom": 12.802, "positions_angstrom": {"H": [[5.7, 11.82, 8.83], [4.04, 1.74, 5.97], [8.75, 5.24, 9.55], [6.99, 4.13, 5.53], [5.39, 0.29, 10.63], [7.4, 3.56, 12.38], [5.78, 1.31, 8.07], [6.34, 4.46, 10.55], [8.2, 3.2, 10.01], [6.96, 10.05, 9.56], [6.47, 4.78, 8.26], [4.72, 4.44, 5.65]], "Si": [[1.72, 6.29, 9.9], [6.23, 11.92, 5.81], [8.39, 10.07, 2.79], [6.76, 8.5, 5.39], [3.12, 4.37, 10.23], [2.76, 9.88, 6.34], [7.54, 3.22, 2.57], [5.18, 5.33, 10.91], [2.69, 4.49, 0.8], [8.09, 10.86, 0.52], [1.8, 8.55, 4.76], [9.12, 2.04, 10.04], [11.75, 9.65, 1.13], [10.28, 5.38, 0.75], [0.21, 6.78, 11.67], [5.4, 7.31, 9.68], [10.14, 9.43, 10.44], [2.37, 0.75, 12.13], [8.47, 8.88, 11.93], [6.13, 9.51, 1.59], [12.09, 0.87, 7.97], [2.6, 6.45, 5.06], [4.96, 9.98, 5.58], [12.06, 11.97, 9.53], [0.1, 10.24, 8.14], [11.31, 8.94, 7.09], [6.45, 12.78, 7.98], [11.3, 5.25, 11.47], [9.41, 0.72, 11.99], [11.45, 4.41, 8.14], [9.78, 7.94, 8.54], [3.26, 8.81, 12.18], [1.9, 0.28, 1.58], [7.67, 0.93, 3.13], [12.35, 3.12, 11.47], [3.21, 8.07, 9.92], [0.85, 5.19, 7.97], [3.97, 1.37, 2.55], [10.62, 3.08, 4.1], [6.2, 6.72, 3.8], [5.53, 0.02, 3.74], [1.36, 10.2, 12.02], [2.67, 2.16, 6.41], [10.17, 10.76, 6.08], [1.26, 12.13, 10.71], [4.13, 5.44, 6.6], [10.16, 11.34, 1.42], [6.31, 3.46, 0.6], [8.68, 0.23, 8.62], [11.16, 12.56, 3.17], [1.11, 10.76, 1.49], [9.34, 6.04, 5.27], [5.48, 1.25, 0.66], [1.69, 3.4, 4.67], [4.57, 12.69, 11.8], [8.01, 10.51, 5.04], [12.0, 10.9, 4.61], [1.97, 3.07, 11.83], [9.75, 3.39, 1.85], [12.28, 8.56, 4.93], [7.68, 0.34, 0.81], [6.49, 7.1, 1.5], [2.35, 9.81, 8.59], [3.99, 6.09, 3.24], [10.96, 7.01, 3.79], [0.63, 5.3, 5.65], [10.12, 0.19, 6.78], [2.99, 7.65, 1.54], [4.99, 5.39, 0.41], [12.16, 8.97, 11.71], [11.09, 4.63, 5.83], [7.51, 4.84, 4.32], [3.33, 3.75, 2.97], [4.78, 10.52, 3.25], [12.61, 1.22, 1.97], [10.13, 5.8, 9.47], [11.35, 2.51, 9.42], [6.12, 6.15, 7.76], [5.1, 10.3, 12.25], [10.01, 8.46, 2.27], [0.94, 11.39, 6.17], [2.89, 12.09, 9.03], [9.66, 0.98, 4.55], [11.09, 1.94, 0.34], [6.51, 9.16, 10.68], [9.85, 11.78, 10.3], [1.51, 0.43, 7.4], [8.75, 7.19, 0.75], [12.71, 3.2, 3.19], [8.04, 7.27, 6.94], [2.6, 9.57, 2.8], [2.83, 3.94, 7.95], [12.15, 5.49, 2.29], [1.17, 6.29, 0.98]]}}, "density": {"method": "It's an input.", "g_per_cm3": 2.1}, "pressure": {"method": "The static pressure at that density, in r²SCAN+rVV10 by our DFT code.", "known_error": "It was within 1.5 GPa of VASP's in 19 films. It depends on the quench, and isn't a prediction of a deposited film's stress.", "gpa": -0.6}, "thermal_conductivity": {"method": "Calculated by the harmonic theory of Allen and Feldman, in r²SCAN+rVV10 without spin, by our plane-wave PAW DFT code. That relaxed the cell's atoms again at its volume, to 0.003 eV/Å, and found its force constants by perturbation theory, at 500 eV and the k-point (¼, ¼, ¼). They were interpolated to 4×4×4 wavevectors. The long-ranged forces of the Born charges are left out in this cell, where the filled and empty levels at that k-point, which may be a defect's, lie within 0.5 eV, and the levels there are smeared by 0.05 eV. A mode's diffusivity sums its couplings to the others by the heat flux, and we gave that sum's delta function a Gaussian's standard deviation of 1.1 meV, which is four spacings of the lower half of the modes. The modes have Bose–Einstein statistics, and the structure is frozen at every temperature. Anharmonicity, the long free paths of sound waves, any electrons' heat and a film's interfaces are left out.", "known_error": "It failed its check, and can read far too low. For 17 films of silicon nitride, silicon and carbon at room temperature, it gave a median 0.7 of the measured value, and 0.4 to 1.0 for eight in ten. It told them apart no better than one constant does. Hydrogenated silicon came out at a third of the measured value, and a bulk diamond-like carbon at under a tenth. Three carbon films read 0.8 to 1.5 at room temperature, and 0.4 to 0.9 at 100 K.", "cautions": ["Some of these results are doubtful; see the notes after them."], "at_300_k_w_per_m_k": 0.62, "along_x_y_and_z_at_300_k_w_per_m_k": [0.613, 0.612, 0.635], "by_temperature_w_per_m_k": {"100 K": 0.379, "150 K": 0.493, "200 K": 0.558, "250 K": 0.596, "300 K": 0.62, "400 K": 0.646, "500 K": 0.66, "600 K": 0.667}, "notes_on_the_results": {"cautions": ["In this cell, halving or doubling the Gaussian changes the value at 100 K by 13%."]}}, "run_times": ["r²SCAN+rVV10 relaxation, perturbation theory and Allen–Feldman sums in our DFT code (106 atoms): 1,373 s on 16 vCPUs (AMD EPYC)."]}